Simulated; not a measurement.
{"formula": "K2Ag4S3", "space_group": "C2/m", "property": "doping limits", "method": {"name": "r²SCAN supercells of the charged native defects, at one k-point, corrected for their size, and set against HSE06's band edges", "program": "VASP 6.6.1, with our DFT code for the band edges and the permittivity, and pydefect 0.10.1 for the correction", "known_error": "Where two crystals' limits differed by 0.75 eV or more, the one with the lower value had reached the higher measured carrier density in 26 of 26 p-type pairs, mostly against three oxides, and 36 of 47 n-type ones, and in wide gaps the limits can be too hopeful by 0.7 eV or more."}, "notes": ["A limit is the Fermi level at which the first of these native defects costs nothing, and says nothing of whether a dopant dissolves or is shallow.", "The remaining notes are on the crystal's structure and ground state.", "r²SCAN puts Cu's and Ag's filled d levels too high, so such a compound's gap is typically 0.6 to 1.1 eV too narrow, and can close."], "structure": {"cell": {"a": 17.573, "b": 4.265, "c": 11.586, "beta": 108.25}, "sites": [["K", "4i", 0.1679, 0, 0.3404], ["K", "4i", 0.3134, 0, 0.1587], ["Ag", "4i", 0.092, 0, 0.0111], ["Ag", "4i", 0.0888, 0, 0.5848], ["Ag", "4i", 0.4777, 0, 0.8677], ["Ag", "4i", 0.4868, 0, 0.6223], ["S", "4i", 0.0332, 0, 0.7753], ["S", "4i", 0.3378, 0, 0.886], ["S", "4i", 0.354, 0, 0.4595]], "relaxed_in": "r²SCAN", "starting_structure": "a measured one from the Crystallography Open Database"}, "values": {"host_band_gap_eV": 0.88, "p_type_limit_above_valence_band_eV": -0.49, "n_type_limit_below_conduction_band_eV": 0.3, "growth_for_these_limits": "the best for each doping", "are_only_lower_bounds": true}, "ground_state": {"method": "r²SCAN", "program": "our DFT code", "energy_above_hull_meV_per_atom": 0, "magnetic_order": "none"}, "notes_on_the_results": {"notes": ["The limits are from vacancies of K, Ag and S; interstitial K, Ag and S; the antisites S on K, S on Ag, K on S and Ag on S. Of the sites of Ag, only three were calculated. Net charges are in brackets, with any spin. With its electrons paired, each is taken at its usual charges, or, if it has none, at growing charges of both signs, up to one that is too great for it, and beyond 4 only as far as its ions' full charges lead. Unpaired electrons are tried where one of those states has a level for them. A listed state needn't be the defect's stable one anywhere in the gap, and at a high charge may include carriers that the host traps beside it. The supercell has 54 atoms, and its images lie 10.9 Å apart. There, at one mean-value k-point, away from Γ, VASP relaxed 95 defect structures with PBEsol, and then, with r²SCAN, each defect's best at each charge that it held. A relaxation stops, often at its first step in the second functional, once it is predicted to gain under 4 meV more in the first or 8 meV in the second, and that gain is counted. One that runs out of steps may have up to 50 meV left. The size correction (after Kumagai and Oba) uses a static permittivity of 8 to 22 by axis, from our DFT code's perturbation theory with r²SCAN. That functional gives this crystal a direct gap of only 0.38 eV, so the permittivity is a rough one, from a coarse k-mesh that avoids the points of high symmetry.", "Aligned by the mean electrostatic potential, HSE06's valence-band top lies 0.42 eV below r²SCAN's, and its conduction-band bottom 0.09 eV above r²SCAN's, whose gap is 0.37 eV with the supercell's settings. The chemical potentials are bounded by the crystal's competing phases, calculated in our DFT code with r²SCAN at 0 K. Any lower form of its own formula is ignored.", "p-type limit: −0.49 eV, counted from the valence-band top into the gap, and so inside the band. Only with the Fermi level there would interstitial Ag (+) cost nothing. This is in the growth that favours p-type doping most, with chemical potentials, counted from the elements at 0 K, of −2.01 eV for K, −0.18 eV for Ag and −0.25 eV for S, in equilibrium with solid KAg₅S₃ from the Materials Project and solid K₂S₃ from the Materials Project.", "In that growth, with the Fermi level at the valence-band top, the formation energies, in the order in which the donors would pin it, are 0.49 eV for interstitial Ag (+), 1.25 eV for the S vacancy (2+), 2.67 eV for K on S (3+), 1.07 eV for Ag on S (+), 1.15 eV for S on Ag (+), 1.29 eV for interstitial K (+) and 2.58 eV for K on S (+). Where a defect costs more at a greater charge, by these energies it never takes that charge with the Fermi level in the gap. Interstitial Ag (+) has 4 S at 2.55 to 3.01 Å, 1 Ag at 2.80 Å and 2 K at 3.03 Å.", "n-type limit: 0.30 eV, counted from the conduction-band bottom into the gap. With the Fermi level there, the Ag vacancy (−) costs nothing. This is in the growth that favours n-type doping most, with chemical potentials, counted from the elements at 0 K, of −1.83 eV for K, 0.00 eV for Ag and −0.61 eV for S, in equilibrium with elemental Ag and solid KAg₅S₃ from the Materials Project.", "In that growth, with the Fermi level at the conduction-band bottom, the formation energies, in the order in which the acceptors would pin it, are −0.30 eV for the Ag vacancy (−), 0.33 eV for the K vacancy (−), 1.34 eV for Ag on S (−), 1.43 eV for S on K (−), 5.51 eV for K on S (3−), 4.80 eV for K on S (2−, spin 1/2) and 4.10 eV for K on S (−). Where a defect costs more at a greater charge, by these energies it never takes that charge with the Fermi level in the gap. For S on K (3−) there is only a rough estimate from PBEsol, by which it would pin the Fermi level later. Around the Ag vacancy (−), one Ag atom nearby moves 1.5 Å, to lie between two empty sites, and then has 2 S at 2.36 Å and 4 Ag at 2.81 Å.", "S on K (+), S on Ag (3+), S on Ag (2+), Ag on S (3+) and Ag on S (2+) are left out, since each doesn't hold that charge here, and takes electrons from the valence band or from distant atoms. The S vacancy (2−), the S vacancy (−), interstitial S (2−), interstitial S (−), Ag on S (3−) and Ag on S (2−) are left out, since each doesn't hold that charge here, and gives electrons to the conduction band or to distant atoms. Whether a defect holds a charge was tested only in PBEsol or r²SCAN, so a state that is left out might be held with the Fermi level between r²SCAN's band edge and HSE06's. The p-type limit lies beyond r²SCAN's own band edge, so such a state could pin the Fermi level sooner. Ag on K wasn't calculated, being neutral at the ions' usual charges. But such an added ion may take another charge, so a limit may be too hopeful. A hole or an electron in a wide orbital that is made of a band's own states is taken to move with that band's edge from r²SCAN to HSE06. The formation energies above include that change, which is 0.18 eV for K on S (3−) and 0.09 eV for K on S (2−, spin 1/2)."]}, "run_times": {"this_property": ["Our DFT code, r²SCAN single point (18 atoms, 36 k-points): 22 s on 4 vCPUs (Intel Xeon).", "Our DFT code, HSE06 single point, 2 runs (18 atoms, 60 k-points): 3.1 to 3.4 min each on 32 vCPUs (Intel Xeon).", "Our DFT code, r²SCAN single point with band energies (18 atoms, 60 k-points, bands at 4 k-points): 51 s on 4 vCPUs (Intel Xeon).", "Our DFT code, r²SCAN DFPT permittivity and Born charges with their ground state (18 atoms, 25 k-points): 9.2 min on 16 vCPUs (Intel Xeon).", "Our DFT code, r²SCAN DFPT Γ-point phonons with their ground state (18 atoms, 25 k-points): 14 min on 16 vCPUs (AMD EPYC).", "pydefect, finite-size charge corrections, 109 runs: 1 to 4 s each on 4 vCPUs, summing to 4.2 min.", "Its runs, timed or not, include those on the perfect crystal, and any on an element, but not those behind its hull of competing phases."]}}